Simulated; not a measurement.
{"property": "core-level binding energies and their shifts (XPS)", "surface": "bare Au(111)", "species": "What this step leaves on the surface.", "step": "Dissociative adsorption, on bare Au(111): AlMe₃ monomer dissociates at its bond to Me", "equation": "AlMe₃ → AlMe₂* + Me*", "notation": "A star marks what is bound to the surface. Me is methyl. AlMe₃ arrives as a monomer. Such compounds can form dimers or chains, and the energies leave out what it takes to part those.", "molecules": ["AlMe₃, trimethylaluminium (TMA)"], "structure_from": "r²SCAN+rVV10 in our DFT code relaxed it, after a search with a learned potential. In that functional the step's energy is -1.06 eV, where a negative one is downhill. That doesn't show that the step occurs, and the product may have lower forms.", "series": ["Core levels after a step on several surfaces: AlMe₃ monomer dissociates at its bond to Me, changing the surface"], "slab": "The slab was cut from the bulk crystal, with 4 atomic layers. The lowest 2 are held at the bulk's places. Here its cell has 64 Au, Al, 3 C and 9 H in all, on 1.16 nm², which makes 0.86 of the added species per nm². The slab lacks the real face's herringbone reconstruction.", "definition": "A binding energy is the energy that takes one electron out of that atom's core shell, with the other electrons relaxed and the nuclei held, as in the main line of an X-ray photoelectron spectrum (XPS). It counts from the Fermi level. For a shift from a gas, the clean face's work function is added. A shift is this line less the other, so that a positive one is a higher binding energy. Its initial-state part is the change in the depth of the shell's Kohn–Sham level without a hole, and its final-state part is the rest, which is negative where the hole is better screened. Satellites, multiplets and vibrations are left out.", "method": "Plane-wave PAW DFT in VASP 6.6.1, in r²SCAN, RPBE and PBEsol, all on that one structure, with a cutoff of 450 eV, real-space projectors, Gaussian smearing of 0.15 eV, a shifted 4×4 mesh, and the Coulomb kernel cut off across the vacuum. The PAW files are Au, Al_GW, C and H. Each energy is the difference of two self-consistent total energies, with and without the hole (ΔSCF). The hole is spherical and has no spin, and the rest of the core is frozen. The runs have no spin. The electron goes to the Fermi level. Our own classical correction, for a charge and its mirror image with the calculated dipole, takes out the repulsion of the hole's periodic images. Charges are Bader's, from critic2, and count the hole's own. They're only a rough guide to a shift, since a hole makes its atom's basin swell, and the border between two atoms of one element moves easily. So a species' gain of Bader electrons overstates what the hole draws from the slab, most of all where its atom is bonded to the surface. A bond here is a distance within about 0.4 Å of the sum of two covalent radii. For H that is 0.3 Å, so a line's fragment may be named without an H that bridges to the surface.", "scale": "The calculation gives only differences, so each functional is made to match one measured line of each element, which no shift depends on: Al 2p3/2 at 72.7 eV from the Fermi level in aluminium (as given by Preobrajenski et al., 2021); C 1s at 290.84 eV in CH4 gas (as given by Wang and Chong, 2025); Au 4f7/2 at 84 eV from the Fermi level in gold (as given by the X-Ray Data Booklet).", "known_errors": "Our lab check was on faces of metals, clean and with atoms or small molecules. r²SCAN missed 19 measured shifts of the substrate's own top atoms by 0.07 eV on average, or 20% of their mean size (RPBE by 0.06 eV and PBEsol by 0.06 eV), and by 0.1 at most, and had the right sign in 15 of the 15 of 0.2 eV or more. It missed 34 binding energies by 0.20 eV on average, or 0.05% (RPBE by 0.26 eV and PBEsol by 0.27 eV), and by 0.7 at most. In a change of those from one species or surface to another it missed by 0.29 eV, or 23% of the changes' mean size. That met our own marks. It had no case like this one, with such a species on this sort of substrate, so these values' errors may be larger. The scale of Al is set in a metallic crystal, and carries over to other materials less well. On such scales r²SCAN's binding energies of gases were off from measurements by -0.1 to +0.1 eV for Sn, -1.2 to -0.3 eV for Ti, -1.1 to -0.3 eV for Cr, +0.3 to +0.4 eV for Fe and +0.2 to +0.9 eV for Co (at most 0.3%), and no other element was tested. A distance between such a line and another element's has that error too, and shifts between like compounds should be surer. On the molecules by which we chose the PAW files, r²SCAN's shifts differed on average from those of all-electron PySCF, whose whole core relaxes, by 0.15 eV for Al (6%; 6 molecules; 0.09 eV in the final-state part alone), 0.05 eV for C (1%; 10 molecules; 0.03 eV in the final-state part alone) and 0.02 eV for Au (3%; 3 molecules; 0.05 eV in the final-state part alone). In tests on Al, Cu or Ru, a line moved by 0.02 eV on average and 0.07 at most with the holes twice as far apart, at the same coverage (6 holes, in PBEsol); by 0.01 eV on average and 0.02 at most with a finer k-mesh (6 holes, in PBEsol); by 0.04 eV on average and 0.14 at most with a cutoff of 600 eV and exact projectors (6 holes, in r²SCAN). At the top of a tall species the holes' distance moved one by 0.11 eV. No thicker slab of a metal was tested. No shift of a surface species from a free molecule was checked against measurements, and such a one also has the error of the face's vacuum level. The lines are for this coverage, and include the field of the species in the other cells. In three PBEsol tests outside metals, a quarter of the coverage moved a line by 0.14 to 0.37 eV, or 14 to 27% of the species' change to the vacuum level. A line also depends on its structure: bonds 0.02 Å shorter moved one molecule's Hf 4f by 0.22 eV.", "substrate": {"about": "Its own lines are of a hole in a supercell of 64 atoms of the bulk crystal, at the slab's calculated lattice. The scales' crystals have lattices of their own, so even a pure metal's line can differ a little from the one that sets its scale.", "binding_energy_eV": {"Au 4f7/2": {"r²SCAN": 83.94, "RPBE": 83.94, "PBEsol": 83.94}}, "clean_face's_work_function_eV": {"r²SCAN": 5.2, "RPBE": 4.98, "PBEsol": 5.29}, "work_function_with_the_species_in_r²SCAN_eV": 4.89}, "lines": [{"line": "Al 2p3/2", "atom": "Al1", "which_is": "Al in C2H6Al, bonded to 2 C, and to 2 Au of the surface", "atoms_like_it_with_itself": 1, "bond_lengths_ang": {"C": [1.96, 1.96], "surface Au": [2.58, 2.6]}, "height_over_the_clean_face's_outermost_heavy_atom_ang": 2.2, "binding_energy_eV": {"r²SCAN": 72.4, "RPBE": 72.45, "PBEsol": 72.4}, "shifts": [{"from": "free AlMe3's Al bonded to 3 C", "eV": {"r²SCAN": -1.74, "RPBE": -1.85, "PBEsol": -1.62}, "initial-state_part_in_r²SCAN_eV": 1.31, "final-state_part_in_r²SCAN_eV": -3.05}], "in_r²SCAN": {"bader_charge_without_and_with_the_hole_e": [2.16, 1.7], "species'_gain_of_bader_electrons_with_the_hole": 1.15, "correction_for_the_hole's_images_already_included_eV": -0.01}}, {"line": "C 1s", "atom": "C2", "which_is": "C in CH3, bonded to 3 H, and to Au of the surface", "atoms_like_it_with_itself": 1, "bond_lengths_ang": {"H": [1.09, 1.09, 1.09], "surface Au": [2.11]}, "height_over_the_clean_face's_outermost_heavy_atom_ang": 2.3, "binding_energy_eV": {"r²SCAN": 282.78, "RPBE": 282.86, "PBEsol": 282.88}, "shifts": [{"from": "free AlMe3's C bonded to 3 H and Al", "eV": {"r²SCAN": -1.47, "RPBE": -1.6, "PBEsol": -1.37}, "initial-state_part_in_r²SCAN_eV": 1.91, "final-state_part_in_r²SCAN_eV": -3.38}], "in_r²SCAN": {"bader_charge_without_and_with_the_hole_e": [-0.16, -1.1], "species'_gain_of_bader_electrons_with_the_hole": 0.77, "correction_for_the_hole's_images_already_included_eV": -0.01}}, {"line": "C 1s", "atom": "C3", "which_is": "C in C2H6Al, bonded to 3 H and Al", "atoms_like_it_with_itself": 2, "bond_lengths_ang": {"H": [1.09, 1.1, 1.1], "Al": [1.96]}, "height_over_the_clean_face's_outermost_heavy_atom_ang": 3.2, "binding_energy_eV": {"r²SCAN": 282.75, "RPBE": 282.87, "PBEsol": 282.81}, "shifts": [{"from": "free AlMe3's C bonded to 3 H and Al", "eV": {"r²SCAN": -1.51, "RPBE": -1.6, "PBEsol": -1.44}, "initial-state_part_in_r²SCAN_eV": 0.68, "final-state_part_in_r²SCAN_eV": -2.19}], "in_r²SCAN": {"bader_charge_without_and_with_the_hole_e": [-0.73, -1.37], "species'_gain_of_bader_electrons_with_the_hole": 0.39, "correction_for_the_hole's_images_already_included_eV": -0.1}}, {"line": "Au 4f7/2", "atom": "Au4", "which_is": "surface Au bonded to 9 Au, and to Al of the species", "atoms_like_it_with_itself": 2, "bond_lengths_ang": {"Au": "2.89 to 2.99", "species Al": [2.6]}, "height_over_the_clean_face's_outermost_heavy_atom_ang": 0.1, "binding_energy_eV": {"r²SCAN": 83.94, "RPBE": 83.94, "PBEsol": 83.94}, "shifts": [{"from": "the substrate's own line", "eV": {"r²SCAN": 0.0, "RPBE": 0.0, "PBEsol": -0.01}, "initial-state_part_in_r²SCAN_eV": 0.05, "final-state_part_in_r²SCAN_eV": -0.05}], "in_r²SCAN": {"bader_charge_without_and_with_the_hole_e": [-0.35, -0.04], "correction_for_the_hole's_images_already_included_eV": 0.0}}, {"line": "Au 4f7/2", "atom": "Au5", "which_is": "surface Au bonded to 9 Au, and to C of the species", "atoms_like_it_with_itself": 1, "bond_lengths_ang": {"Au": "2.92 to 3.02", "species C": [2.11]}, "height_over_the_clean_face's_outermost_heavy_atom_ang": 0.2, "binding_energy_eV": {"r²SCAN": 83.9, "RPBE": 83.92, "PBEsol": 83.93}, "shifts": [{"from": "the substrate's own line", "eV": {"r²SCAN": -0.04, "RPBE": -0.02, "PBEsol": -0.01}, "initial-state_part_in_r²SCAN_eV": 0.24, "final-state_part_in_r²SCAN_eV": -0.28}], "in_r²SCAN": {"bader_charge_without_and_with_the_hole_e": [0.05, 0.36], "correction_for_the_hole's_images_already_included_eV": 0.0}}], "agreement_of_the_functionals": {"shifts_whose_sign_they_agree_on": 3, "shifts_whose_sign_they_disagree_on": 0, "other_shifts_within_0.1_eV_of_zero_in_one_or_more": 2, "their_mean_span": "0.13 eV, or 14% of the shifts' mean size"}, "clean_face's_top_atoms'_binding_energies_in_r²SCAN_eV": ["Au bonded to 9 Au, 0.0 Å deep: 83.49", "Au bonded to 12 Au, 2.4 Å deep: 83.83"], "structure": {"about": "In Å, with z along the outward normal. The atoms with lines are numbered, and the rest of the species and the slab's nearest atoms follow.", "cell_ang": [[11.597, 0.0, 0.0], [-5.799, 10.044, 0.0], [0.0, 0.0, 22.0]], "atoms": ["Al1 0.00 0.00 0.00", "C2 -1.02 -4.11 0.08", "C3 1.56 0.67 0.99", "Au4 0.48 -1.44 -2.11", "Au5 -0.98 -3.98 -2.02", "H -1.89 -3.56 0.42", "H -0.09 -3.67 0.45", "H -1.09 -5.16 0.36", "C -1.51 -0.62 1.09", "H -2.30 -1.15 0.54", "H -1.97 0.26 1.55", "H -1.16 -1.27 1.90", "H 2.07 1.52 0.55", "H 1.23 0.96 2.00", "H 2.30 -0.13 1.10", "Au -0.99 1.09 -2.12", "Au -2.47 -1.43 -2.23", "Au 1.93 1.06 -2.21", "Au 3.37 -1.46 -2.20", "Au -2.45 -6.50 -2.22", "Au 1.95 -3.97 -2.20", "Au 0.49 -6.50 -2.21", "Au -3.92 -3.97 -2.21", "Au 0.43 -3.13 -4.53", "Au 1.90 -0.64 -4.59", "Au -0.98 -0.62 -4.59", "Au -0.98 -5.61 -4.56", "Au -2.41 -3.15 -4.55"]}, "run_times": ["the ground state of a slab in VASP, in PBEsol and then RPBE and then r²SCAN (77 atoms): 2,805 s on 16 vCPUs (AMD EPYC).", "a core hole of a slab in VASP, in PBEsol and then RPBE and then r²SCAN, 5 runs (77 atoms): 1,347 to 2,967 s each on 16 vCPUs (AMD EPYC, Intel Xeon)."]}